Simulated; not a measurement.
{"formula": "Zn4MnOS4", "space_group": "Cm", "property": "band gap", "method": {"name": "HSE06, without phonons or spin–orbit coupling", "program": "dft", "known_error": "In our tests on eight chalcogenides of divalent manganese, HSE06 missed the measured gap by 0.3 eV on average, and was about 1 eV too narrow in the one oxide."}, "notes": ["Whether the gap is direct is judged in the zone of the magnetic cell, which is twice as large as the crystal's primitive cell and folds its bands.", "Excitations within a partly filled d shell can absorb light far below this gap.", "The remaining notes are on the crystal's structure and ground state.", "r²SCAN can choose the wrong magnetic order, or give one to a crystal that really has none."], "values": {"band_gap_eV": 2.6, "gap_type": "direct", "least_direct_gap_eV": 2.6}, "structure": {"cell": {"a": 12.325, "b": 3.707, "c": 9.156, "beta": 120.44}, "sites": [["Zn", "2a", 0, 0, 0], ["Zn", "2a", 0.1848, 0, 0.752], ["Zn", "2a", 0.372, 0, 0.5915], ["Zn", "2a", 0.6198, 0, 0.4305], ["Mn", "2a", 0.805, 0, 0.1882], ["O", "2a", 0.1954, 0, 0.5416], ["S", "2a", 0.4103, 0, 0.3638], ["S", "2a", 0.6026, 0, 0.1642], ["S", "2a", 0.7879, 0, 0.9163], ["S", "2a", 0.989, 0, 0.7397]], "relaxed_in": "r²SCAN", "starting_structure": "a calculated one, made by putting other elements into a structure from the Materials Project or the Crystallography Open Database and relaxing it with the learned potential PET-OMat"}, "ground_state": {"method": "r²SCAN", "program": "dft", "energy_above_hull_meV_per_atom": 91, "band_gap_eV": 1.77, "magnetic_order": "antiferromagnetic"}, "run_times": {"this_property": ["HSE06 single point with band energies (20 atoms, 36 k-points, bands at 6 k-points, spin-polarised): 94 s on 16 vCPUs (AMD EPYC)."]}}